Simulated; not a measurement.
{"formula": "Cs5S3", "space_group": "I4/m", "property": "refractive index and optical absorption", "method": {"name": "r²SCAN+rVV10 by independent particles, moved to HSE06's gap, without excitons, local fields, phonons or spin–orbit coupling", "program": "dft", "known_error": "In our tests on 54 crystals with direct gaps over 1.2 eV, it missed the refractive index measured below the gap by 3% on average, while Abbe numbers were about a quarter too high, and absorption near the edge was often only half the measured."}, "notes": ["The onsets share the error of HSE06's gap. In our tests on 150 semiconductors to which it gave 1 to 4 eV, HSE06 missed the measured gap by 0.3 eV on average, and was up to about 1 eV too narrow in ionic ones.", "Coordinates of k are in the reciprocal axes of the conventional cell.", "The remaining notes are on the crystal's structure and ground state.", "The gap in r²SCAN+rVV10 is typically 20 to 30% too narrow, by our tests."], "caution": "Some of these results are doubtful; see the notes after them.", "values": {"refractive_index_at_long_wavelengths": 1.95, "electronic_permittivity": 3.82, "refractive_index_at_589_nm": 2.03, "refractive_index_at_589_nm_by_polarisation": {"across c": 2.01, "along c": 2.06}, "birefringence_at_long_wavelengths": 0.042, "birefringence_at_589_nm": 0.047, "abbe_number": null, "onset_of_direct_absorption_at_1_per_μm_eV": 2.99, "onset_above_band_gap_eV": 0.57, "onset_of_direct_absorption_at_10_per_μm_eV": 4.25, "direct_absorption_at_589_nm_per_μm": 0, "efficiency_of_an_ideal_solar_cell_0.5_μm_thick_by_direct_absorption_percent": 4.7}, "structure": {"cell": {"a": 13.397, "c": 6.61}, "sites": [["Cs", "4d", 0, 0.5, 0.25], ["Cs", "8h", 0.0843, 0.2069, 0], ["Cs", "8h", 0.2713, 0.4088, 0], ["S", "4e", 0, 0, 0.3391], ["S", "8h", 0.1537, 0.6588, 0]], "relaxed_in": "r²SCAN+rVV10", "starting_structure": "a guess, made by putting other elements into another crystal's structure, and relaxing or resizing it with learned potentials"}, "ground_state": {"method": "r²SCAN+rVV10", "program": "dft", "energy_above_hull_meV_per_atom": 12, "magnetic_order": "none"}, "notes_on_the_results": {"notes": ["Every transition is moved up by 0.81 eV, which makes the least direct gap 2.43 eV, as in HSE06. That is also its band gap, to within 0.02 eV.", "The transition across r²SCAN+rVV10's least direct gap, at a point near k = (0, 0, 0.51), is forbidden or nearly so: its Kane energy 2|p|²/m is under 0.01 eV. The first transition at that point whose mean Kane energy is 1 eV or more lies 2.13 eV higher.", "Direct absorption that is under 1 per μm, but can still matter in a thick piece, begins at the least direct gap of 2.43 eV.", "Some polarisation reaches 1 per μm at 2.94 eV, but from 3.81 to 4.04 eV none does, and only at 4.08 eV do they all. By axis, it is first reached at 4.05 eV across c and 2.94 eV along c. In between, the strongest absorption falls back to 0.85 per μm, at 4.02 eV.", "Up to 9 eV, the mean ε₂, smoothed by 0.1 eV, has peaks of 4.5 at 5.9 eV, 4.2 at 6.7 eV and 3.2 at 8.2 eV.", "The mean index rises by 0.0638 from 656 to 486 nm, for an Abbe number of 16.1, which doesn't count, since the crystal absorbs at or near those wavelengths.", "Sunlight (AM1.5G) offers 7.3 mA/cm² above the band gap of 2.42 eV, of which a film 500 nm thick on a mirror, with no reflection at its front, absorbs 2.4. With only the radiative loss of a perfect absorber with that gap, a film's efficiency would be 4.7%.", "A weaker band lies below the main absorption, and the onset at 1 per μm may be either's."]}, "run_times": {"this_property": ["HSE06 single point with band energies (16 atoms, 24 k-points, bands at 3 k-points): 36 s on 32 vCPUs (Intel Xeon).", "r²SCAN+rVV10 single point with independent-particle optics (16 atoms, 45 k-points, 163 bands, k·p interpolation between the k-points): 90 s on 4 vCPUs (Intel Xeon).", "r²SCAN+rVV10 single point with independent-particle optics (16 atoms, 45 k-points, 1 k-point for the optics, 34 empty bands): 65 s on 4 vCPUs (Intel Xeon).", "Together these used 30 vCPU-minutes."]}}